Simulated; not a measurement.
{"formula": "KCuO", "space_group": "I4/mmm", "property": "infrared spectrum", "method": {"name": "r²SCAN, from the harmonic vibrations at Γ and the Born charges", "program": "dft", "known_error": "In our tests of r²SCAN on 200 measured infrared and Raman lines of 41 crystals, half of the frequencies were within 1.6% and nine in ten within 7%, soft ones worst, but no intensity was compared with a measurement."}, "notes": ["Only a few kinds of bond are examined in naming a mode's motion, so it may also stretch others.", "The lines are at their harmonic, transverse frequencies. Stability away from Γ wasn't calculated. Intensities are areas, averaged over directions and for a mole of the formula as it's written. A relative one has the largest as 100, and is null where symmetry forbids the line. Brackets give the direction of the field that is absorbed. Only the main shares of the kinetic energy are given.", "The remaining notes are on the crystal's structure and ground state.", "r²SCAN puts Cu's and Ag's filled d levels too high, so such a compound's gap is typically 0.8 to 1.5 eV too narrow, and can close."], "structure": {"cell": {"a": 9.246, "c": 5.487}, "sites": [["K", "8i", 0.3105, 0, 0], ["Cu", "8h", 0.3609, 0.3609, 0], ["O", "8j", 0.2218, 0.5, 0]], "relaxed_in": "r²SCAN", "starting_structure": "a measured one from the Crystallography Open Database"}, "values": {"infrared_active_lines": 7, "strongest_line_cm-1": 606, "its_intensity_km_per_mol": 366, "total_intensity_km_per_mol": 555, "highest_polar_longitudinal_frequency_cm-1": 639, "lines": [{"frequency_cm-1": 61, "symmetry": "Eg", "relative_intensity": null, "raman_active": true, "kinetic_energy": "Cu 59%, K 24%, O 16%", "motion": "turns Cu₄O₄ groups"}, {"frequency_cm-1": 79, "symmetry": "A2g", "relative_intensity": null, "raman_active": false, "kinetic_energy": "Cu 46%, K 31%, O 23%", "motion": "turns Cu₄O₄ groups"}, {"frequency_cm-1": 90, "symmetry": "B1g", "relative_intensity": null, "raman_active": true, "kinetic_energy": "K 73%, Cu 18%"}, {"frequency_cm-1": 98, "symmetry": "B2g", "relative_intensity": null, "raman_active": true, "kinetic_energy": "Cu 87%", "motion": "bends Cu₄O₄ groups"}, {"frequency_cm-1": 113, "symmetry": "Eu (⊥ c)", "relative_intensity": 9, "raman_active": false, "kinetic_energy": "K 82%, Cu 16%"}, {"frequency_cm-1": 121, "symmetry": "A2g", "relative_intensity": null, "raman_active": false, "kinetic_energy": "K 69%, Cu 23%"}, {"frequency_cm-1": 132, "symmetry": "B1u", "relative_intensity": null, "raman_active": false, "kinetic_energy": "Cu 100%", "motion": "bends Cu₄O₄ groups"}, {"frequency_cm-1": 143, "symmetry": "Eu (⊥ c)", "relative_intensity": 14, "raman_active": false, "kinetic_energy": "K 78%, Cu 21%"}, {"frequency_cm-1": 144, "symmetry": "A2u (∥ c)", "relative_intensity": 11, "raman_active": false, "kinetic_energy": "K 63%, Cu 37%"}, {"frequency_cm-1": 146, "symmetry": "B2u", "relative_intensity": null, "raman_active": false, "kinetic_energy": "K 65%, O 35%"}, {"frequency_cm-1": 149, "symmetry": "Eg", "relative_intensity": null, "raman_active": true, "kinetic_energy": "K 68%, Cu 32%"}, {"frequency_cm-1": 153, "symmetry": "B2g", "relative_intensity": null, "raman_active": true, "kinetic_energy": "K 87%"}, {"frequency_cm-1": 154, "symmetry": "A1g", "relative_intensity": null, "raman_active": true, "kinetic_energy": "K 100%"}, {"frequency_cm-1": 165, "symmetry": "B1g", "relative_intensity": null, "raman_active": true, "kinetic_energy": "Cu 49%, K 27%, O 24%", "motion": "bends Cu₄O₄ groups"}, {"frequency_cm-1": 172, "symmetry": "A1g", "relative_intensity": null, "raman_active": true, "kinetic_energy": "Cu 100%", "motion": "bends Cu₄O₄ groups"}, {"frequency_cm-1": 196, "symmetry": "Eu (⊥ c)", "relative_intensity": 6, "raman_active": false, "kinetic_energy": "Cu 80%", "motion": "bends Cu₄O₄ groups"}, {"frequency_cm-1": 204, "symmetry": "B2u", "relative_intensity": null, "raman_active": false, "kinetic_energy": "O 65%, K 35%", "motion": "bends Cu₄O₄ groups"}, {"frequency_cm-1": 249, "symmetry": "Eg", "relative_intensity": null, "raman_active": true, "kinetic_energy": "O 83%", "motion": "bends Cu₄O₄ groups"}, {"frequency_cm-1": 287, "symmetry": "A2u (∥ c)", "relative_intensity": 12, "raman_active": false, "kinetic_energy": "O 86%", "motion": "bends Cu₄O₄ groups"}, {"frequency_cm-1": 528, "symmetry": "Eu (⊥ c)", "relative_intensity": 0, "raman_active": false, "kinetic_energy": "O 100%", "motion": "stretches Cu–O"}, {"frequency_cm-1": 544, "symmetry": "B2g", "relative_intensity": null, "raman_active": true, "kinetic_energy": "O 100%", "motion": "stretches Cu–O"}, {"frequency_cm-1": 561, "symmetry": "A2g", "relative_intensity": null, "raman_active": false, "kinetic_energy": "O 68%, Cu 31%", "motion": "stretches Cu–O antisymmetrically"}, {"frequency_cm-1": 574, "symmetry": "A1g", "relative_intensity": null, "raman_active": true, "kinetic_energy": "O 100%", "motion": "stretches Cu–O symmetrically"}, {"frequency_cm-1": 606, "symmetry": "Eu (⊥ c)", "relative_intensity": 100, "raman_active": false, "kinetic_energy": "O 71%, Cu 29%", "motion": "stretches Cu–O"}, {"frequency_cm-1": 608, "symmetry": "B1g", "relative_intensity": null, "raman_active": true, "kinetic_energy": "O 67%, Cu 33%", "motion": "stretches Cu–O"}]}, "ground_state": {"method": "r²SCAN", "program": "dft", "energy_above_hull_meV_per_atom": 0, "magnetic_order": "none"}, "notes_on_the_results": {"notes": ["By symmetry, the optical modes are 3A1g + 3B1g + 3B2g + 3Eg, seen in Raman spectra alone; 2A2u + 5Eu, seen in infrared spectra alone; and 3A2g + B1u + 2B2u, seen in neither.", "The Born charges, as means over directions and each element's atoms, are 1.21 for K, 0.22 for Cu and −1.42 for O. A line's dipole needn't follow from the mean Born charges, since their principal values run from −0.47 to 1.49 for Cu and from −1.78 to −0.82 for O."]}, "run_times": {"this_property": ["r²SCAN DFPT Γ-point phonons, permittivity and Born charges with their ground state (12 atoms, 81 k-points, further k-points of its own for the field's response): 32 s on 16 vCPUs (AMD EPYC)."]}}